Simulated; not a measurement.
{"formula": "CuAg8", "space_group": "Immm", "property": "plasma frequency and Fermi velocity", "method": {"name": "r²SCAN", "program": "The DFT code and BoltzTraP2 26.3.1", "known_error": "In our tests on 28 metals, its plasma frequencies missed the measured ones by 13% in the median and were mostly too high, most of all in the magnets Fe and FeSn, at 1.7 and 2.6 times the measured."}, "notes": ["BoltzTraP2 interpolated the bands from 4483 irreducible k-points. The sums over the Fermi surface are at 300 K, without spin–orbit coupling. The plasma frequency is Drude's, unscreened. All electrons are taken to have one mean free path λ, which isn't calculated. Correlations that make electrons heavier are left out."], "caution": "The crystal's structure or ground state is in some doubt; see the notes after the results.", "values": {"plasma_frequency_eV": 8.7, "rms_fermi_velocity_1e5_m_per_s": 13.6, "resistivity_times_mean_free_path_1e-16_ohm_m2": 9.12, "lowest_plasma_frequency_eV": 8.49, "highest_plasma_frequency_eV": 8.8, "resistivity_times_mean_free_path_along_best_axis_1e-16_ohm_m2": 9.01, "resistivity_times_mean_free_path_along_worst_axis_1e-16_ohm_m2": 9.31}, "structure": {"cell": {"a": 2.887, "b": 3.999, "c": 26}, "sites": [["Cu", "2a", 0, 0, 0], ["Ag", "4i", 0, 0, 0.1074], ["Ag", "4i", 0, 0, 0.2215], ["Ag", "4i", 0, 0, 0.3352], ["Ag", "4i", 0, 0, 0.448]], "relaxed_in": "r²SCAN", "starting_structure": "a calculated one from the Open Quantum Materials Database"}, "ground_state": {"method": "r²SCAN", "program": "dft", "energy_above_hull_meV_per_atom": 42, "magnetic_order": "none"}, "notes_on_the_results": {"notes": ["The plasma frequency is 8.80 eV along b, 8.80 along c and 8.49 along a, with a root mean square of 8.70. On their own k-mesh, these sums have 0.26 states per eV and atom at the Fermi level.", "The resistivity times λ is 9.01 × 10⁻¹⁶ Ω m² along b, 9.04 along c and 9.31 along a, with a harmonic mean of 9.12.", "The remaining notes are on the crystal's structure and ground state.", "Another structure of this formula, one from OQMD in space group I4/mmm, lies 11 meV per atom below the crystal."]}, "run_times": {"this_property": ["r²SCAN single point with band energies (9 atoms, 320 k-points, bands at 107 k-points): 36 s on 4 vCPUs (Intel Xeon).", "r²SCAN single point with band energies, 15 runs (9 atoms, 320 k-points): from 20 s to 47 s (both of those: bands at 747 k-points) on 16 vCPUs, summing to 7.9 min.", "BoltzTraP2, band interpolation and Boltzmann transport, 4 runs (9 atoms, 9 bands): from 12 s (107 irreducible k-points) to 25 s (1,587 irreducible k-points) on 4 vCPUs (AMD EPYC), summing to 66 s.", "BoltzTraP2, band interpolation and Boltzmann transport (9 atoms, 9 bands, 4,483 irreducible k-points): 90 s on 32 vCPUs (Intel Xeon).", "Together these used 3.0 vCPU-hours."]}}